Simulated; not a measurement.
{"formula": "Tl3MnCr3Se8", "space_group": "R-3m", "property": "electric field gradients and quadrupole couplings", "method": {"name": "r²SCAN", "program": "dft", "known_error": "In our tests on 74 crystals, none a known magnet or with a U, 83 quadrupole couplings lay typically 10% from the measured ones, but small ones can be far off, and in four salts with nearly degenerate d orbitals Fe's Mössbauer splittings were mostly 1.6 to 3 times too large."}, "notes": ["The gradients are for atoms at rest. Vzz is the tensor's principal value of largest size. A coupling is the size of eQVzz/h, for the isotope's tabulated quadrupole moment Q (Stone, IAEA, INDC(NDS)-0833, 2021). A site's number counts its element's sites in the structure's order.", "Spin–orbit coupling is left out, which can move the gradients at and beside Tl. In our tests it moved some heavy elements' by next to nothing, and Bi's in Bi₂Se₃ by over half.", "We haven't compared a gradient at Tl with measurement, so the known error doesn't cover it.", "The gradients are those of the magnetic state, whose order, uneven filling of the orbitals or slight distortion can give a site a gradient or an asymmetry that the structure's symmetry forbids. Where it makes a site's atoms differ, the largest is given. An NQR line leaves out the hyperfine field of that order, which would split it.", "The remaining notes are on the crystal's structure and ground state.", "Without a U, r²SCAN can turn an insulating sulfide or selenide with moments into a metal, as r²SCAN did GaV₄S₈ in our tests, though most such metals had no gap in HSE06 either.", "r²SCAN can give a metal moments that are too large, or that the real one lacks, and can choose the wrong order."], "caution": "Some of these results are doubtful; see the notes after them.", "values": {"sites": {"Tl": {"Vzz_1e21_V_per_m2": -11.5, "asymmetry": 0.02}, "Mn": {"Vzz_1e21_V_per_m2": 0.83, "asymmetry": 0.0, "Vzz_axis": "along c", "isotope": "55Mn", "quadrupole_coupling_size_MHz": 6.6, "highest_NQR_line_MHz": 1.98}, "Cr": {"Vzz_1e21_V_per_m2": 1.03, "asymmetry": 0.21, "isotope": "53Cr", "quadrupole_coupling_size_MHz": 3.72, "highest_NQR_line_MHz": 1.87}, "Se1": {"Vzz_1e21_V_per_m2": 3.07, "asymmetry": 0.0}, "Se2": {"Vzz_1e21_V_per_m2": 5.89, "asymmetry": 0.33}}}, "structure": {"cell": {"a": 7.481, "c": 22.79}, "sites": [["Tl", "9d", 0.5, 0, 0.5], ["Mn", "3a", 0, 0, 0], ["Cr", "9e", 0.5, 0, 0], ["Se", "6c", 0, 0, 0.2737], ["Se", "18h", 0.1668, 0.8332, 0.0595]], "relaxed_in": "r²SCAN", "starting_structure": "a calculated one from the Alexandria database"}, "ground_state": {"method": "r²SCAN", "program": "dft", "energy_above_hull_meV_per_atom": 4, "magnetic_order": "ferromagnetic"}, "notes_on_the_results": {"notes": ["By Löwdin's projections, Mn's d orbitals hold 5.37 electrons, and dxy + dx²−y² − (dxz + dyz)/2 − dz² is +0.01, with z along the axis of Vzz. These counts move charge from anions to cations, so they compare only between sites with like neighbours, and to about 0.03 electron. A positive imbalance makes Vzz more positive, but uneven p orbitals, which aren't counted, often outweigh it.", "At Tl, Cr, Se1 and Se2, a coarser mesh of k-points may change the gradient by up to a quarter, or by 0.04 × 10²¹ V/m² where it is small."]}, "run_times": {"this_property": ["r²SCAN single point with electric field gradients, 2 runs (15 atoms, spin-polarised): 1.9 min (245 k-points) and 2.2 min (675 k-points) on 16 vCPUs (Intel Xeon).", "r²SCAN single point (15 atoms, 400 k-points, spin-polarised): 1.8 min on 16 vCPUs (Intel Xeon).", "Together these used 95 vCPU-minutes."]}}